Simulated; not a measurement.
{"material": "amorphous SiO₂/largely crystalline HfO₂ with an oxide layer of 75% Sr and 25% La", "family": "dipole layers between amorphous silica and largely crystalline hafnia", "design": {"dopant": "La", "codopant": "Sr", "share": 75}, "added_cations_1e14_per_cm2": {"La": 1.81, "Sr": 5.44}, "method": "Learned potentials made this structure. NEP89 quenched the two films, and PET-MAD relaxed them, and then, with every mass set to 25 u, melted the middle of the stack at 5000 K, held it at 3200 K for 4.5 ps, cooled it to 1400 K in 9 ps and then to 100 K, and relaxed it. r²SCAN at 500 eV (PAW, Γ point, dipole correction) then relaxed it for up to 12 steps, towards 0.12 eV/Å. Atoms tagged 0 stayed where the potentials put them, and those tagged 2 moved as one body. The undoped stacks' and crystalline oxides' values were calculated beforehand in the DFT code, with the same PAW files. A threshold shift is the vacuum step of a blank, which is the same stack with a layer of HfO₂, less this stack's.", "check_against_measurements": "This method missed its check: for six elements, differences between mean shifts were 0.32 V off, where 0.25 was allowed and predicting no change gives 0.44. That supports a large change's direction, and not its size. The other quantities are unchecked. Measured with Sr alone, in other stacks: the most negative of five caps of unknown dose (Kirsch et al., Applied Physics Letters, 2008), whose shifts were 0.25 to 0.6 V in size (Sivasubramani et al., VLSI Symposium 2007).", "limits": "There is no silicon channel, gate metal or fixed charge, and the layer was put at the interface by hand. The potentials have no explicit long-range electrostatics. PET-MAD's energies favour large dipoles more than r²SCAN's do, so it probably exaggerates differences between layers. The slab's free faces can set its gap. The melt's height is fixed by an assumed volume for each oxide, which the added thickness mostly repeats.", "note": "This is one small glass. Its step scatters from glass to glass by 0.6 to 1.2 V, depending on the layer, so only the mean of many is a prediction. A state's shares are as the DFT code divides it among the atoms, and another division would give other shares.", "zero_of_the_shifts": "The blank only adds HfO₂ to HfO₂, which should shift nothing, yet its vacuum step lies 0.26 ± 0.05 V from that of the stack with no layer, for an unknown cause. So the zero of these shifts is unsure by about that much, and those from the blank were mostly more negative than the measured ones.", "threshold_shift_of_all_cells_V": {"mean": -1.017, "standard_error": 0.077, "cells": 128, "mean_from_the_stack_with_no_layer": -0.752}, "r2SCAN": {"vacuum_step_hafnia_less_silica_eV": -1.318, "slab_gap_eV": 4.271, "highest_filled_state_shares": {"Si": 0.04, "O": 0.94, "Hf": 0.0, "Sr": 0.01, "La": 0.0}, "lowest_empty_state_shares": {"Si": 0.0, "O": 0.42, "Hf": 0.56, "Sr": 0.0, "La": 0.02}, "threshold_shift_V": -0.535, "largest_force_left_eV_per_angstrom": 0.072, "dopants": {"La": {"effective_coordination_number": 5.21, "oxygen_bond_angstrom": 2.444, "share_of_its_oxygens_on_Si": 0.83, "share_of_its_oxygens_on_Hf": 0.33}, "Sr": {"effective_coordination_number": 5.28, "oxygen_bond_angstrom": 2.546, "share_of_its_oxygens_on_Si": 0.85, "share_of_its_oxygens_on_Hf": 0.3}}, "Si_O_Si_bridges": 38, "oxygens_on_one_Si": 20, "O_O_bonds": 0}, "structure_from_the_learned_potentials": {"cell_angstrom": [10.5, 10.5, 29.0], "elements": "Si Si Si O O O O O Si O O O O O O O O O Si O Si O O O Si O O O O O Si O Si O O Si Si O Si Si Si O O O Si O O O Si O O Si O Si Si O O O O O O O O Si O O O Si Si O Si Si Hf O O Hf Hf O Hf O O O O O O Hf O Hf O Hf Hf O O Hf Hf O O O O Hf O O Hf O O O O Hf Hf Hf O Hf O O O O O Hf O O O O O Hf O Hf Hf O Hf O O O Hf O Hf O O O O O Hf O O O Sr Sr O O O O La Sr O Sr O Sr O La O Sr O", "tags": "10100011001001011011010010101011010110001111011001101101000110010101100012212221222112122222121212221112112111221111212111212122111122222121112111111111111111111", "positions_angstrom": [[6.481, 9.057, 10.338], [5.356, 6.507, 5.811], [5.666, 1.364, 9.126], [4.18, 5.397, 5.65], [1.628, 4.806, 5.579], [1.114, 8.47, 7.745], [5.012, 1.78, 10.531], [1.36, 9.092, 12.262], [8.049, 5.33, 6.023], [6.78, 2.412, 8.476], [6.779, 7.51, 16.016], [6.089, 2.103, 5.959], [2.906, 4.525, 7.874], [9.621, 9.331, 13.909], [0.042, 10.028, 5.947], [6.193, 3.442, 14.968], [4.306, 0.115, 13.357], [6.75, 5.894, 5.218], [3.254, 5.538, 9.144], [6.152, 9.662, 11.824], [1.043, 8.726, 6.153], [7.493, 7.838, 10.441], [2.514, 9.02, 5.594], [9.442, 9.755, 8.279], [0.533, 1.216, 9.526], [4.476, 9.098, 7.497], [5.102, 8.243, 9.841], [7.927, 3.803, 6.531], [2.521, 1.08, 16.545], [8.487, 1.21, 6.728], [9.329, 3.663, 10.725], [1.898, 1.646, 10.215], [0.017, 8.71, 8.903], [1.091, 7.612, 14.218], [3.513, 2.834, 5.937], [1.956, 3.901, 15.706], [6.09, 7.009, 14.6], [0.571, 7.324, 5.493], [4.574, 1.642, 6.31], [4.758, 7.742, 8.331], [1.146, 1.151, 15.673], [7.841, 3.598, 11.422], [6.464, 10.396, 9.367], [1.933, 3.65, 17.308], [0.358, 5.767, 5.932], [9.781, 2.173, 10.098], [0.658, 9.964, 9.847], [5.62, 6.753, 7.394], [9.351, 6.058, 8.457], [2.142, 5.468, 10.293], [8.942, 4.909, 9.548], [4.083, 9.208, 5.916], [4.677, 5.144, 9.872], [1.116, 6.919, 15.705], [9.804, 0.37, 7.15], [9.929, 7.308, 9.417], [4.896, 7.964, 5.192], [0.142, 5.61, 7.552], [4.504, 1.344, 7.915], [7.127, 6.387, 13.54], [5.049, 5.837, 15.021], [0.369, 1.413, 7.855], [4.37, 0.25, 5.493], [4.919, 4.298, 14.461], [9.456, 5.36, 5.196], [1.141, 2.65, 14.982], [3.315, 7.041, 8.498], [5.637, 9.726, 13.368], [0.701, 9.16, 13.698], [8.207, 6.273, 7.343], [3.06, 4.377, 6.251], [7.349, 2.369, 6.94], [6.382, 7.434, 18.322], [9.909, 5.125, 23.752], [6.412, 7.932, 23.807], [8.128, 9.998, 19.696], [1.162, 9.083, 23.376], [9.911, 10.375, 23.753], [8.16, 3.833, 23.381], [4.768, 3.385, 18.126], [1.161, 7.613, 21.986], [1.159, 5.089, 21.794], [2.91, 5.126, 23.747], [1.172, 6.207, 18.294], [1.141, 8.785, 18.192], [2.911, 1.25, 22.277], [8.124, 6.089, 18.089], [8.163, 9.082, 23.38], [6.408, 2.683, 23.808], [6.41, 1.246, 22.283], [1.16, 3.833, 23.375], [8.158, 2.362, 21.994], [1.382, 10.343, 14.679], [2.912, 6.5, 22.278], [8.197, 4.811, 19.627], [4.669, 10.339, 21.795], [8.228, 8.637, 18.057], [2.912, 7.936, 23.803], [4.666, 5.09, 21.796], [4.661, 3.833, 23.378], [2.87, 3.661, 19.79], [2.957, 6.2, 20.138], [1.207, 10.114, 19.708], [8.161, 7.612, 21.991], [10.164, 7.334, 16.367], [6.484, 3.671, 19.948], [8.16, 5.086, 21.797], [2.919, 7.465, 18.42], [9.987, 7.501, 18.48], [3.053, 2.14, 18.302], [4.663, 7.614, 21.989], [9.908, 1.247, 22.28], [2.948, 8.936, 19.893], [10.051, 3.705, 19.408], [1.109, 1.334, 18.641], [6.455, 6.211, 20.065], [8.16, 10.337, 21.798], [6.387, 2.212, 18.533], [6.41, 5.123, 23.755], [9.624, 1.014, 20.087], [6.39, 8.875, 19.811], [2.506, 7.461, 16.363], [1.159, 10.339, 21.793], [9.703, 1.972, 18.297], [9.914, 7.935, 23.804], [4.67, 10.044, 19.641], [4.664, 9.083, 23.378], [1.158, 2.362, 21.986], [1.237, 4.825, 19.701], [7.983, 0.777, 18.047], [6.414, 0.95, 20.144], [9.852, 6.192, 20.136], [6.412, 6.497, 22.281], [4.661, 2.364, 21.988], [9.91, 6.498, 22.279], [6.411, 10.373, 23.756], [2.912, 10.376, 23.746], [8.058, 3.344, 17.898], [2.909, 2.686, 23.802], [4.678, 6.194, 18.192], [4.678, 4.81, 19.656], [3.069, 0.948, 20.091], [9.911, 2.685, 23.805], [9.907, 8.981, 19.958], [3.726, 9.638, 15.744], [0.601, 6.52, 11.751], [6.763, 10.368, 14.335], [3.431, 3.864, 15.026], [5.211, 8.247, 13.964], [4.931, 4.2, 12.819], [8.455, 9.566, 15.775], [7.953, 4.947, 15.883], [4.785, 0.876, 18.085], [3.099, 3.429, 11.253], [10.181, 1.038, 16.417], [3.085, 10.2, 11.058], [1.146, 5.293, 15.389], [6.569, 5.626, 11.207], [10.434, 4.272, 11.683], [6.406, 2.094, 12.709], [4.638, 8.689, 17.956]]}, "structure_after_r2SCAN": {"cell_angstrom": [10.5, 10.5, 29.0], "elements": "Si Si Si O O O O O Si O O O O O O O O O Si O Si O O O Si O O O O O Si O Si O O Si Si O Si Si Si O O O Si O O O Si O O Si O Si Si O O O O O O O O Si O O O Si Si O Si Si Hf O O Hf Hf O Hf O O O O O O Hf O Hf O Hf Hf O O Hf Hf O O O O Hf O O Hf O O O O Hf Hf Hf O Hf O O O O O Hf O O O O O Hf O Hf Hf O Hf O O O Hf O Hf O O O O O Hf O O O Sr Sr O O O O La Sr O Sr O Sr O La O Sr O", "tags": "10100011001001011011010010101011010110001111011001101101000110010101100012212221222112122222121212221112112111221111212111212122111122222121112111111111111111111", "positions_angstrom": [[6.659, 8.954, 10.029], [5.356, 6.507, 5.811], [5.724, 1.263, 9.038], [4.18, 5.397, 5.65], [1.628, 4.806, 5.579], [1.114, 8.47, 7.745], [5.074, 1.538, 10.467], [1.636, 8.504, 11.69], [8.049, 5.33, 6.023], [6.78, 2.412, 8.476], [7.14, 7.075, 15.542], [6.089, 2.103, 5.959], [2.906, 4.525, 7.874], [9.972, 8.748, 13.377], [0.042, 10.028, 5.947], [6.573, 3.178, 14.611], [4.667, -0.382, 12.923], [6.75, 5.894, 5.218], [3.238, 5.52, 9.123], [6.825, 9.554, 11.544], [1.043, 8.726, 6.153], [7.482, 7.606, 9.881], [2.514, 9.02, 5.594], [9.442, 9.755, 8.279], [0.595, 1.16, 9.496], [4.476, 9.098, 7.497], [5.111, 8.318, 9.824], [7.927, 3.803, 6.531], [2.928, 0.53, 15.886], [8.487, 1.21, 6.728], [9.328, 3.501, 10.709], [1.988, 1.565, 10.13], [0.017, 8.71, 8.903], [1.485, 7.124, 13.715], [3.513, 2.834, 5.937], [2.292, 3.358, 15.224], [6.479, 6.562, 14.149], [0.571, 7.324, 5.493], [4.574, 1.642, 6.31], [4.758, 7.742, 8.331], [1.562, 0.638, 15.017], [7.785, 3.344, 11.162], [6.568, 10.316, 9.092], [2.125, 2.995, 16.806], [0.358, 5.767, 5.932], [9.844, 2.073, 10.08], [0.64, 9.967, 9.84], [5.62, 6.753, 7.394], [9.351, 6.058, 8.457], [2.145, 5.302, 10.254], [9.063, 4.894, 9.595], [4.083, 9.208, 5.916], [4.678, 5.11, 9.779], [1.488, 6.342, 15.148], [9.804, 0.37, 7.15], [9.969, 7.294, 9.393], [4.896, 7.964, 5.192], [0.142, 5.61, 7.552], [4.504, 1.344, 7.915], [7.566, 5.859, 13.199], [5.284, 5.553, 14.544], [0.369, 1.413, 7.855], [4.37, 0.25, 5.493], [5.25, 3.972, 14.14], [9.456, 5.36, 5.196], [1.601, 2.137, 14.338], [3.315, 7.041, 8.498], [6.07, 9.359, 12.975], [1.052, 8.64, 13.149], [8.207, 6.273, 7.343], [3.06, 4.377, 6.251], [7.349, 2.369, 6.94], [6.774, 6.744, 17.706], [10.303, 4.359, 23.102], [6.807, 7.166, 23.157], [8.526, 9.294, 19.068], [1.557, 8.317, 22.726], [10.305, 9.609, 23.103], [8.554, 3.067, 22.731], [5.135, 2.678, 17.493], [1.555, 6.847, 21.336], [1.554, 4.323, 21.144], [3.304, 4.36, 23.097], [1.559, 5.534, 17.662], [1.499, 8.113, 17.548], [3.305, 0.484, 21.627], [8.528, 5.4, 17.425], [8.557, 8.316, 22.73], [6.802, 1.917, 23.158], [6.804, 0.48, 21.633], [1.555, 3.067, 22.726], [8.553, 1.596, 21.344], [1.778, 9.862, 14.001], [3.306, 5.734, 21.628], [8.583, 4.094, 18.955], [5.064, 9.573, 21.145], [8.638, 7.951, 17.484], [3.306, 7.17, 23.153], [5.06, 4.324, 21.146], [5.056, 3.067, 22.728], [3.266, 2.936, 19.173], [3.343, 5.458, 19.492], [1.576, 9.395, 19.071], [8.556, 6.846, 21.342], [10.505, 6.676, 15.77], [6.87, 2.94, 19.292], [8.554, 4.32, 21.147], [3.321, 6.76, 17.818], [10.365, 6.8, 17.888], [3.438, 1.436, 17.707], [5.058, 6.848, 21.339], [10.303, 0.481, 21.63], [3.325, 8.219, 19.269], [10.44, 2.979, 18.833], [1.512, 0.608, 18.003], [6.86, 5.468, 19.42], [8.554, 9.571, 21.148], [6.782, 1.525, 17.86], [6.804, 4.357, 23.105], [10.047, 0.272, 19.446], [6.78, 8.16, 19.192], [2.894, 6.828, 15.788], [1.554, 9.573, 21.144], [10.124, 1.304, 17.683], [10.308, 7.169, 23.154], [5.063, 9.33, 18.998], [5.059, 8.317, 22.728], [1.553, 1.596, 21.336], [1.632, 4.096, 19.02], [8.42, 0.082, 17.394], [6.812, 0.231, 19.472], [10.237, 5.451, 19.488], [6.806, 5.731, 21.631], [5.056, 1.598, 21.338], [10.304, 5.732, 21.629], [6.806, 9.607, 23.106], [3.306, 9.61, 23.096], [8.478, 2.651, 17.288], [3.303, 1.92, 23.152], [5.068, 5.496, 17.57], [5.072, 4.09, 19.011], [3.469, 0.226, 19.447], [10.306, 1.919, 23.155], [10.3, 8.244, 19.374], [4.101, 9.033, 15.218], [0.462, 6.24, 11.513], [7.025, 9.972, 14.126], [3.832, 3.422, 14.76], [5.743, 7.788, 13.34], [5.173, 3.86, 12.514], [8.826, 9.047, 15.294], [8.672, 4.457, 15.084], [5.16, 0.165, 17.429], [3.231, 3.288, 11.128], [10.603, 0.515, 15.752], [3.205, 10.012, 10.763], [1.472, 4.717, 14.825], [6.643, 5.37, 10.914], [10.267, 4.036, 11.865], [6.557, 1.751, 12.455], [5.017, 7.99, 17.353]]}, "run_times": ["melt and quench of 2 cells with the learned potential PET-MAD, 64 runs (161 atoms): 2,054 to 5,359 s each on 4 vCPUs (AMD EPYC, Intel Xeon).", "r²SCAN relaxation, 128 runs (161 atoms): 134 to 1,491 s each on 16 vCPUs (AMD EPYC, Intel Xeon).", "HSE06 single point, 4 runs (161 atoms): 350 to 534 s each on 16 vCPUs (AMD EPYC)."]}